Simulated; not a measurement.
{"formula": "Eu2Rh3Ga9", "space_group": "Cmcm", "property": "magnetic ground state among collinear orders", "method": {"name": "r²SCAN", "program": "dft", "known_error": "On compounds whose moments are Eu's in our tests, it told rightly whether a magnet has a net moment or is an antiferromagnet in 40 of 65, gave a net moment to 25 of the 51 antiferromagnets, and gave moments to all 6 that have no magnetic order. Its competing phases and elements may have used any of our builds. Put on one zero, their energies agreed within 0.13 meV per atom in nine of ten, but about one magnetic run in fifty ended in another state."}, "notes": ["The moments are spins alone, and a site's is that within a sphere whose radius is about 0.4 of its atom's shortest bond.", "r²SCAN puts Eu's filled 4f levels too high, which narrows the gap of a compound of divalent Eu or closes it, and its volume can be 5% too small. It also binds trivalent Eu too weakly, by about 0.6 eV for each Eu atom beyond its usual error, in our test against measurement.", "r²SCAN can choose the wrong magnetic order in a metal."], "caution": "Some of these results are doubtful; see the notes after them.", "values": {"magnetic_order": "antiferromagnetic", "kind_of_order_is_decided_in_this_method": true, "net_moment_μB_per_formula_unit": 0.0, "site_moments_μB": {"Eu": [6.71, -6.71]}, "list_of_orders": [{"order": "the ground state's order (spins opposed in all of the Eu–Eu pairs at 4.26 Å, all at 4.39 Å, none at 5.48 Å and all at 5.50 Å)", "energy_meV_per_magnetic_atom": -10.4}, {"order": "spins opposed in all of the Eu–Eu pairs at 4.26 Å, all at 4.39 Å, all at 5.48 Å and none at 5.50 Å", "energy_meV_per_magnetic_atom": -10.4}, {"order": "spins opposed in all of the Eu–Eu pairs at 4.26 Å, none at 4.39 Å, all at 5.48 Å and all at 5.50 Å", "energy_meV_per_magnetic_atom": -9.6}, {"order": "spins opposed in all of the Eu–Eu pairs at 4.26 Å, all at 4.39 Å, half at 5.48 Å and half at 5.50 Å", "energy_meV_per_magnetic_atom": -9.4}, {"order": "parallel spins", "energy_meV_per_magnetic_atom": 0}]}, "structure": {"cell": {"a": 12.978, "b": 7.564, "c": 9.735}, "sites": [["Eu", "8g", 0.1648, 0.1665, 0.25], ["Rh", "4a", 0, 0, 0], ["Rh", "8e", 0.3292, 0, 0], ["Ga", "4c", 0, 0.8705, 0.25], ["Ga", "8f", 0, 0.3371, 0.0604], ["Ga", "8g", 0.1037, 0.5604, 0.25], ["Ga", "16h", 0.1645, 0.1701, 0.5728]], "relaxed_in": "r²SCAN", "starting_structure": "a calculated one from the Materials Project"}, "ground_state": {"method": "r²SCAN", "program": "dft", "energy_above_hull_meV_per_atom": 0}, "notes_on_the_results": {"notes": ["By their coarse meshes of k-points, the list's energies can be several meV off.", "Spins are opposed in all of the Eu–Eu pairs at 4.28 Å and in all at 4.38 Å. The spins form alternating (100) layers, 2.2 to 4.3 Å apart.", "This is the lowest state found from 15 collinear starts. The list's distances and energies, per Eu, are from rougher runs with fewer k-points, on the structure relaxed from parallel spins. With the two compared states relaxed and with the full k-points, this state lies 9.4 meV per Eu below parallel spins. The list leaves out further states, from −9.4 up."]}}